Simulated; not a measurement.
{"formula": "Fe2O(BO3)", "space_group": "Pmc2_1", "property": "orbital make-up of the electronic states", "method": {"name": "r²SCAN+U (U = 2.5 eV on Fe), with Löwdin's projections of the states", "program": "our DFT code", "known_error": "In our tests on eleven compounds of Cr to Ni, VASP's U, which acts on other orbitals than our DFT code's, gave the d states 1 to 9 points more of the valence edge, in one made the lowest empty state another band's, and moved the d states' centre up by up to 0.4 eV and the anion's p down by up to 0.6 in the five where those were compared, while another choice of orbitals often changes a share by 10 to 60% of itself."}, "notes": ["Our DFT code projects the states on free atoms' orbitals, made orthogonal by Löwdin's method, and our own script averages over energy, so counts and shares are approximate.", "A shell's centre is the mean energy of the middle 80% of its filled states, over all its element's atoms, and its marks are the means around their 10% and 90% points. Its count includes its share of the bonds, so a formally empty shell has one too.", "What a shell has below the lowest energy that is counted, as in the 2s bands of N, O and F, is left out, so its count can be short.", "Energies are from the valence-band top, and states are counted down to −12 eV. A shell may have gaps between its marks, so its centre is a mean and needn't be a level. Weight in a distant band can pull a mark far out, and the centre too.", "The U lowers the filled states of the shell that it acts on and raises the empty ones, so these figures depend on its size.", "The shares of the highest filled and the lowest empty state are means over any states that are degenerate with them. Those within 0.3 eV can differ, since a flatter band nearby can outweigh that state.", "The rest of the states lies in shells that aren't named, such as most elements' outer s, or in no orbital, as between the atoms. Most metals' empty p shells aren't projected on, so their neighbours' counts and shares take in part of that weight.", "The remaining notes are on the crystal's structure and ground state.", "In our tests on oxides, the gap in r²SCAN with a U missed measured ones by 0.5 eV on average, and was about as often too wide as too narrow.", "r²SCAN+U can choose the wrong magnetic order, or give one to a crystal that really has none."], "caution": "The crystal's structure or ground state is in some doubt; see the notes after the results.", "values": {"filled_shells": {"Fe 3d": {"electrons_per_atom": 5.9, "centre_eV": -5.32, "lower_mark_eV": -8.3, "upper_mark_eV": -1.2}, "B 2p": {"electrons_per_atom": 1.0, "centre_eV": -6.65, "lower_mark_eV": -8.3, "upper_mark_eV": -4.1}, "O 2p": {"electrons_per_atom": 5.1, "centre_eV": -4.89, "lower_mark_eV": -8.2, "upper_mark_eV": -2.2}}, "shares_within_0.3_eV_of_the_valence_band_top_percent": {"Fe 3d": 92, "O 2p": 6, "the rest": 1}, "shares_within_0.3_eV_of_the_conduction_band_bottom_percent": {"Fe 3d": 93, "O 2p": 6, "the rest": 1}, "shares_of_the_highest_filled_state_percent": {"Fe 3d": 90, "O 2p": 9, "the rest": 1}, "shares_of_the_lowest_empty_state_percent": {"Fe 3d": 91, "O 2p": 8, "the rest": 1}}, "structure": {"cell": {"a": 6.269, "b": 9.442, "c": 9.327}, "sites": [["Fe", "2a", 0, 0.0504, 0.0015], ["Fe", "2a", 0, 0.3209, 0.4916], ["Fe", "2b", 0.5, 0.0539, 1], ["Fe", "2b", 0.5, 0.3153, 0.4863], ["Fe", "4c", 0.2495, 0.1831, 0.7241], ["Fe", "4c", 0.257, 0.4443, 0.2073], ["B", "2a", 0, 0.3731, 0.941], ["B", "2b", 0.5, 0.3686, 0.9396], ["B", "4c", 0.2402, 0.1274, 0.2693], ["O", "2a", 0, 0.1356, 0.5779], ["O", "2a", 0, 0.2429, 0.8731], ["O", "2a", 0, 0.3833, 0.0867], ["O", "2a", 0, 0.4978, 0.8596], ["O", "2b", 0.5, 0.1375, 0.5861], ["O", "2b", 0.5, 0.2398, 0.8732], ["O", "2b", 0.5, 0.3756, 0.0854], ["O", "2b", 0.5, 0.5045, 0.3612], ["O", "4c", 0.2342, 0.1204, 0.124], ["O", "4c", 0.2346, 0.0054, 0.3502], ["O", "4c", 0.252, 0.2599, 0.3369], ["O", "4c", 0.2532, 0.3752, 0.6058]], "relaxed_in": "r²SCAN+U (U = 2.5 eV on Fe)", "starting_structure": "a calculated one from the Materials Project"}, "ground_state": {"method": "r²SCAN+U", "program": "our DFT code", "energy_above_hull_meV_per_atom": 15, "magnetic_order": "antiferromagnetic", "kind_of_order_is_decided_in_this_method": false}, "notes_on_the_results": {"notes": ["The remaining notes are on the crystal's structure and ground state.", "Started from a learned potential's guess instead, DFT relaxes the crystal into another form, with space group Pc and 9.92 Å³ per atom, which is 12 meV per atom lower.", "The crystal lies 15 meV per atom above another structure of this formula, one from the Materials Project in space group P2_1/c, which starts out like this one and relaxes to a lower minimum.", "The electrons with a U may settle in several states, and this is the lowest that a search found in this cell."]}, "run_times": {"this_property": ["Our DFT code, r²SCAN+U single point with density of states (56 atoms, 60 k-points, 324-point k-mesh for the density of states, spin-polarised): 15 min on 16 vCPUs (AMD EPYC)."]}}